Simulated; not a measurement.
{"formula": "C14H10O4", "space_group": "P2/c", "property": "spin–orbit splittings at the band edges", "method": {"name": "r²SCAN with spin–orbit coupling", "program": "dft", "known_error": "In our tests on 11 semiconductors with no atom heavier than tellurium, r²SCAN's split-off energies were typically 5% under the measured ones (in Carrier and Wei, arXiv:cond-mat/0403409), while its gaps are usually too narrow, and its spin splittings have had only one test against measurement (Sakano et al., arXiv:1205.3005)."}, "notes": ["The bands, and so the gap, were made self-consistent with spin–orbit coupling, with no atom moved.", "The crystal has an inversion, which with time reversal keeps every level twofold, so no band's spins are split.", "Coordinates of k are in the reciprocal axes of the conventional cell.", "The remaining notes are on the crystal's structure and ground state.", "In a crystal of molecules, the gap in r²SCAN+rVV10 was typically 35 to 45% narrower than by G₀W₀ in our tests."], "values": {"r²SCAN_gap_without_the_coupling_eV": 2.6, "r²SCAN_gap_with_the_coupling_eV": 2.6, "valence_top_at": "zone-boundary point k = (0.5, 0, 0)", "conduction_bottom_at": "zone-boundary point k = (0.5, 0.5, 0)", "valence_spin_splitting_meV": 0, "valence_spin_splitting_coefficient_α_eV_Å": 0, "conduction_spin_splitting_meV": 0, "conduction_spin_splitting_coefficient_α_eV_Å": 0}, "structure": {"cell": {"a": 6.433, "b": 3.587, "c": 23.048, "beta": 102.82}, "sites": [["C", "4g", 0.0175, 0.1161, 0.2195], ["C", "4g", 0.0862, 0.0978, 0.1035], ["C", "4g", 0.108, 0.221, 0.3861], ["C", "4g", 0.1419, 0.2305, 0.3284], ["C", "4g", 0.2116, 0.0061, 0.7084], ["C", "4g", 0.2462, 0.0152, 0.6511], ["C", "4g", 0.2811, 0.6555, 0.9356], ["H", "4g", 0.1105, 0.0912, 0.0585], ["H", "4g", 0.2934, 0.3318, 0.3216], ["H", "4g", 0.3335, 0.1049, 0.7456], ["H", "4g", 0.3722, 0.3761, 0.5207], ["H", "4g", 0.3958, 0.1172, 0.6429], ["O", "4g", 0.2481, 0.2799, 0.4889], ["O", "4g", 0.4443, 0.496, 0.427]], "relaxed_in": "r²SCAN+rVV10", "starting_structure": "a measured one from the Crystallography Open Database"}, "ground_state": {"method": "r²SCAN+rVV10", "program": "dft", "energy_above_hull_meV_per_atom": 169, "magnetic_order": "none"}, "notes_on_the_results": {"notes": ["Without the coupling, neither edge is a threefold level that lies clear of the other bands, so no split-off energy is given.", "The remaining notes are on the crystal's structure and ground state.", "Its volume ends 8% smaller than in the measured structure from which it began. The calculation leaves out thermal and zero-point expansion."]}, "run_times": {"this_property": ["r²SCAN single point, 2 runs (56 atoms): 9 s (20 k-points) and 10 s (80 k-points) on 16 vCPUs (AMD EPYC).", "r²SCAN single point with band energies, 2 runs (56 atoms, 20 k-points): 14 s (bands at 50 k-points) and 16 s (bands at 61 k-points) on 16 vCPUs (AMD EPYC).", "r²SCAN+SOC single point with band energies (56 atoms, 20 k-points, with a search for the band edges over many further k-points): 18 s on 16 vCPUs (AMD EPYC).", "Together these used 18 vCPU-minutes."]}}